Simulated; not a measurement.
{"formula": "FePa(PO4)2", "space_group": "P-1", "property": "refractive index and optical absorption", "method": {"name": "r²SCAN+U by independent particles, moved to HSE06's gap, without excitons, local fields, phonons or spin–orbit coupling", "program": "dft", "known_error": "We have no test on magnets, and in our tests on 54 other crystals with direct gaps over 1.2 eV, it missed the refractive index measured below the gap by 3% on average."}, "notes": ["Spin–orbit coupling, which is left out, splits a partly filled f shell, and may change the gap and this spectrum markedly.", "The onsets share the error of HSE06's gap. We have no test on such magnets, and in our tests on four magnetic dioxides of actinides HSE06 missed the measured gap by 0.3 eV on average.", "The remaining notes are on the crystal's structure and ground state.", "Few compounds of Pa have been made, so a missing competing phase is likelier than usual.", "A partly filled 5f shell has several states in r²SCAN, and a calculation can end in one that is up to 0.1 eV per atom above the lowest, with another gap and another ranking of the magnetic orders. An order of the 5f electrons can distort a crystal far more here than it really does: in our tests it strained a cubic one by 3.5%.", "r²SCAN puts the filled 5f levels of protactinium too high and the empty ones too low, so the real gap may be much wider than r²SCAN's, as it was by 1.5 to 2 eV in our tests of three dioxides.", "r²SCAN+U can choose the wrong magnetic order, or give one to a crystal that really has none."], "caution": "Some of these results are doubtful; see the notes after them.", "values": {"refractive_index_at_long_wavelengths": 1.75, "electronic_permittivity": 3.07, "refractive_index_at_589_nm": 1.77, "refractive_index_at_589_nm_by_polarisation": {"at 58° from b": 1.75, "at 29° from a": 1.76, "nearly perpendicular to the ab plane": 1.81}, "birefringence_at_long_wavelengths": 0.047, "birefringence_at_589_nm": 0.057, "abbe_number": 41, "onset_of_direct_absorption_at_1_per_μm_eV": 3.77, "onset_above_band_gap_eV": 0.82, "onset_of_direct_absorption_at_10_per_μm_eV": 3.82, "direct_absorption_at_589_nm_per_μm": 0, "efficiency_of_an_ideal_solar_cell_0.5_μm_thick_by_direct_absorption_percent": 0.8}, "structure": {"cell": {"a": 5.122, "b": 5.126, "c": 6.69, "alpha": 89.03, "beta": 89.16, "gamma": 60.39}, "sites": [["Fe", "1a", 0, 0, 0], ["Pa", "1b", 0, 0, 0.5], ["P", "2i", 0.3343, 0.3354, 0.2893], ["O", "2i", 0.1581, 0.1847, 0.2186], ["O", "2i", 0.1854, 0.6642, 0.2192], ["O", "2i", 0.3322, 0.3304, 0.518], ["O", "2i", 0.3378, 0.8366, 0.7818]], "relaxed_in": "r²SCAN+U (U = 2.5 eV on Fe)", "starting_structure": "a calculated one from the Alexandria database"}, "ground_state": {"method": "r²SCAN+U", "program": "dft", "energy_above_hull_meV_per_atom": 72, "magnetic_order": "antiferromagnetic", "kind_of_order_is_decided_in_this_method": false}, "notes_on_the_results": {"notes": ["Every transition is moved up by 2.06 eV, which makes the least direct gap 2.97 eV, as in HSE06. That is also its band gap, to within 0.02 eV.", "The transition across r²SCAN+U's least direct gap is forbidden or nearly so: its Kane energy 2|p|²/m is under 0.01 eV. No transition at that point up to 3.0 eV higher has a mean Kane energy of 1 eV.", "Direct absorption that is under 1 per μm, but can still matter in a thick piece, begins at the least direct gap of 2.97 eV.", "Some polarisation reaches 1 per μm at 2.97 eV, and each has done so by 3.79 eV. But they don't all reach it at once until 4.64 eV.", "Up to 10 eV, the mean ε₂, smoothed by 0.1 eV, has peaks of 0.65 at 3.9 eV, 1.4 at 6.8 eV and 1.6 at 7.5 eV.", "Sunlight (AM1.5G) offers 2.2 mA/cm² above the band gap of 2.95 eV, of which a film 500 nm thick on a mirror, with no reflection at its front, absorbs 0.3. With only the radiative loss of a perfect absorber with that gap, a film's efficiency would be 0.8%. That is as uncertain as the absorption near the edge.", "The shift exceeds the gap that it corrects, so the strength of the absorption near the edge is uncertain. Where that absorption is strong, the index is uncertain too, even at long wavelengths. In a magnet one shift for all transitions is crude, and those within an ion's own shell, which colour many such crystals, are missing. With Pa, spin–orbit coupling could lower the edge by anything from almost nothing to about 1.2 eV, and no value from this spectrum is corrected for that. If p, d or f levels of Pa form a band edge, spin–orbit coupling mixes them, which can brighten a weak or forbidden transition, though not one that parity forbids, and can shrink the spread between polarisations. r²SCAN+U misplaces the f levels of Pa, so the transitions from or to them are unreliable.", "The remaining notes are on the crystal's structure and ground state.", "The crystal's relaxation began in space group P-3m1 with 12 atoms in the primitive cell, and didn't keep that symmetry.", "The lowest calculated mixture of competing phases rests on the fitted energy of Fe, with which that metal's compounds are usually off by 0.1 eV for each of its atoms, and seldom by over 0.3. Alloys and other metal-rich compounds of Fe are left out in r²SCAN+U, and one of them might lower the mixture.", "The ground state's moments on protactinium are the spins alone, without the orbital moments that spin–orbit coupling brings. The real moments on protactinium, and their order, may be quite different, or they may vanish.", "The magnetic order is undecided, since the lowest states are too close to rank with confidence."]}, "run_times": {"this_property": ["HSE06 single point with band energies, 2 runs (24 atoms, 24 k-points, bands at 5 k-points, spin-polarised): 7.2 to 23 min each on 16 vCPUs (AMD EPYC).", "PBEsol+U single point, 2 runs (24 atoms, 12 k-points, spin-polarised): 15 to 84 s each on 4 vCPUs.", "PBEsol+U search for the lowest filling of the orbitals (24 atoms, 12 k-points, spin-polarised, light settings): 72 s on 4 vCPUs (AMD EPYC).", "r²SCAN+U single point with independent-particle optics, 2 runs (24 atoms, 144 k-points, spin-polarised): 98 s (1 k-point for the optics, 65 empty bands) and 31 min (102 empty bands, k·p interpolation between the k-points) on 16 vCPUs (AMD EPYC).", "Together these used 17 vCPU-hours."]}}